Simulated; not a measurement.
{"formula": "NpPuBr5", "space_group": "P2_1/m", "property": "band gap", "method": {"name": "HSE06, without phonons or spin–orbit coupling", "program": "dft", "known_error": "We have no test on such magnets, and in our tests on four magnetic dioxides of actinides HSE06 missed the measured gap by 0.3 eV on average."}, "notes": ["The least direct gap is taken within one spin.", "HSE06 with spin–orbit coupling isn't set up here for magnets.", "Coordinates of k are in the reciprocal axes of the conventional cell.", "The remaining notes are on the crystal's structure and ground state.", "A partly filled 5f shell has several states in r²SCAN, and a calculation can end in one that is up to 0.1 eV per atom above the lowest, with another gap and another ranking of the magnetic orders.", "The ground state's moments on neptunium and plutonium are the spins alone, without the orbital moments that spin–orbit coupling brings. The real moments on neptunium and plutonium, and their order, may be quite different, or they may vanish.", "r²SCAN puts the filled 5f levels of neptunium and plutonium too high and the empty ones too low, so the real gap may be much wider than r²SCAN's, as it was by 1.5 to 2 eV in our tests of three dioxides.", "The ground state's two gaps alone don't show whether spin–orbit coupling has inverted the bands.", "r²SCAN+rVV10 can choose the wrong magnetic order, or give one to a crystal that really has none."], "caution": "The crystal's structure or ground state is in some doubt; see the notes after the results.", "structure": {"cell": {"a": 7.839, "b": 4.098, "c": 13.45, "beta": 89.16}, "sites": [["Np", "2e", 0.0709, 0.25, 0.1577], ["Pu", "2e", 0.5683, 0.25, 0.6558], ["Br", "2e", 0.1716, 0.25, 0.7748], ["Br", "2e", 0.1476, 0.25, 0.3725], ["Br", "2e", 0.4464, 0.25, 0.1781], ["Br", "2e", 0.6624, 0.25, 0.4326], ["Br", "2e", 0.8064, 0.25, 0.9895]], "relaxed_in": "r²SCAN+rVV10", "starting_structure": "a calculated one from the Alexandria database"}, "values": {"band_gap_eV": 0.69, "gap_type": "indirect", "valence_top_at": "zone-boundary point k = (0.5, 0, 0.5)", "conduction_bottom_at": "Γ", "least_direct_gap_eV": 0.72, "least_direct_gap_at": "zone-boundary point k = (0.5, 0, 0.5)", "band_gap_with_spin_orbit_eV": null}, "ground_state": {"method": "r²SCAN+rVV10", "program": "dft", "energy_above_hull_meV_per_atom": 4, "band_gap_eV": 0.16, "band_gap_with_spin_orbit_eV": 0.17, "magnetic_order": "ferromagnetic", "kind_of_order_is_decided_in_this_method": false}, "notes_on_the_results": {"notes": ["Both edges belong to the majority spin.", "Spin–orbit coupling, which is left out, splits the 5f bands of neptunium and plutonium, and may change this gap markedly.", "The remaining notes are on the crystal's structure and ground state.", "The crystal's strongest bonds, judged by their lengths, formed layers before its relaxation, and now form a three-dimensional network.", "The magnetic order is undecided, since the runs disagree on how the lowest states rank.", "The magnetic order is in doubt, since the runs that ranked the orders may have filled the orbitals differently.", "Two rougher runs on one structure, from the same starting spins, ended 38 meV per atom apart, probably in different states of the electrons, so the differences between the crystal's magnetic orders are in doubt.", "A run with spin–orbit coupling can settle in several states, so it was started both afresh and from the saved density of a run without the coupling. The start from the density gives the values with the coupling, since it ended 13 meV per Np or Pu atom below the fresh start, which had a gap of 0.11 eV. These starts can't rule out a still lower state. Each run that read the density was on the DFT code, and its time includes a repeat of the run that saved it."]}, "run_times": {"this_property": ["HSE06 single point with band energies, 3 runs (14 atoms, 20 k-points, spin-polarised): from 17 min to 51 min (both of those: bands at 8 k-points) on 16 vCPUs (Intel Xeon), summing to 88 min.", "PBEsol+U single point, 2 runs (14 atoms, 6 k-points, spin-polarised): 32 s to 3.0 min each on 4 vCPUs (Intel Xeon).", "PBEsol+U search for the lowest filling of the orbitals (14 atoms, 6 k-points, spin-polarised, light settings): 6.7 min on 4 vCPUs (Intel Xeon).", "Together these used 24 vCPU-hours."]}}